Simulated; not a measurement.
{"formula": "PdAu2Zn7", "space_group": "P3m1", "property": "optical response and colour of a metal", "method": {"name": "r²SCAN", "program": "dft", "known_error": "In our tests on 21 metals, its reflectance near 633 nm missed the measured one by 4 percentage points in the median, but by 19 to 28 in copper, TiN and AuAl₂, and in an earlier test by 38 in VN."}, "notes": ["The spectrum is that of independent particles, without local fields or spin–orbit coupling. The free electrons' damping isn't calculated, but taken as 0.1 eV. The transitions between bands are smeared by 0.1 eV, and their lifetimes, which would smooth peaks and dips, are left out.", "A reflectance is a flat surface's at normal incidence, and the colour is that of its mirror reflection in daylight. They and ε are means over polarisations. The film is free-standing and has that mean ε, and the sunlight is AM1.5G. The sphere is far smaller than the wavelength, and a value for a range is a mean over photon energy.", "r²SCAN puts the filled d bands of Au too high, so any transitions from them begin too low, in a true metal by some tenths of an eV.", "The lowest plasmon is taken as the first energy at which ε₁ rises through zero with an ε₂ under 2, or under 5 if that zero is sharp. The strongest peak of energy loss can lie far higher. Over 8 eV ε₁ often grazes zero, so the plasmon can be many eV wide, and another zero could have counted. Its energy hasn't been tested against measurement."], "structure": {"cell": {"a": 4.262, "c": 10.214}, "sites": [["Pd", "1a", 0, 0, 0], ["Au", "1b", "1/3", "2/3", 0.3557], ["Au", "1c", "2/3", "1/3", 0.7126], ["Zn", "1a", 0, 0, 0.2488], ["Zn", "1a", 0, 0, 0.5315], ["Zn", "1b", "1/3", "2/3", 0.1071], ["Zn", "1b", "1/3", "2/3", 0.6149], ["Zn", "1b", "1/3", "2/3", 0.8579], ["Zn", "1c", "2/3", "1/3", 0.4417], ["Zn", "1c", "2/3", "1/3", 0.9715]], "relaxed_in": "r²SCAN", "starting_structure": "a calculated one from the Alexandria database"}, "values": {"unscreened_plasma_energy_of_free_electrons_eV": 7.3, "least_unscreened_plasma_energy_over_polarisations_eV": 6.4, "polarisation_of_plasmon_and_onset": "across c", "lowest_plasmon_eV": 10.42, "interband_onset_eV": null, "reflectance_percent": {"450 nm": 68, "550 nm": 74, "633 nm": 83, "650 nm": 85}, "permittivity_at_633_nm": {"ε1": -19, "ε2": 8.9}, "interband_ε2": {"0.5 eV": 122, "0.75 eV": 72, "1 eV": 51, "1.25 eV": 32, "1.5 eV": 15, "2 eV": 8.1, "3 eV": 7.7, "5 eV": 4.3}, "plasmonic_quality_−ε1/ε2_at_633_nm": 2.1, "colour_CIELAB": {"L*": 89, "a*": 5, "b*": 6, "C*": 8}, "sunlight_absorbed_by_an_opaque_piece_percent": 18, "daylight_through_a_10_nm_film_percent": 33, "width_of_hyperbolic_range_eV": 0.0, "absorption_of_a_small_sphere_in_water_um2_per_um3": {"400 to 700 nm": 17, "700 to 1350 nm": 1.4}, "mean_interband_ε2_from_800_to_2500_nm": 53}, "ground_state": {"method": "r²SCAN", "program": "dft", "energy_above_hull_meV_per_atom": 106, "magnetic_order": "none"}, "notes_on_the_results": {"notes": ["The free electrons' plasma energy is 7.30 eV (7.7 across c and 6.4 along c). The plasmon is given for light polarised across c, where the crystal conducts best. With the transitions between bands, the lowest plasmon lies at 10.42 eV, where that polarisation's ε₁ rises through zero and ε₂, with the free electrons' part, is 1.8.", "Up to 8 eV, the mean ε₂ of the transitions between bands has a local peak of 10 at 2.6 eV. For light polarised across c, the ε₂ of the transitions between bands is already over 1 at 0.3 eV, the lowest energy that is looked at, so no onset is given. A clear window, in which it stays under 1 just above the plasmon, is looked for only where the plasmon lies under 5 eV.", "The absorption of a small sphere of it in water has no strong, clear peak between 0.5 and 5 eV, but rises to 118 μm² per μm³ by 5 eV. The sphere's plasmon needs ε₁ near −3.5 and a small ε₂."]}, "run_times": {"this_property": ["r²SCAN single point with independent-particle optics (10 atoms, 450 k-points, 126 bands, k·p interpolation between the k-points): 1.9 min on 4 vCPUs (Intel Xeon)."]}}